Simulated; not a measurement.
{"formula": "WCl6", "space_group": "R-3", "property": "the cohesive energy", "method": {"name": "diffusion Monte Carlo on cohesion, starting from the crystal as relaxed in r²SCAN+rVV10", "program": "QMCPACK 4.4.0; Quantum ESPRESSO 7.5", "as_run": ["QMCPACK calculated the energy by diffusion Monte Carlo, with the nodes of LDA's orbitals, for the structure that r²SCAN+rVV10 relaxed, and moved no atom."], "by_quantity": ["cohesive energy: diffusion Monte Carlo"], "in_general": "Fixed-node diffusion Monte Carlo on LDA's orbitals with ccECP pseudopotentials, extrapolated from two supercells and two time steps, without vibrations or spin–orbit coupling. In our tests this set-up missed twelve simple crystals' measurements without zero-point energy (Goldzak et al., 2022) by 0.05 eV per atom on average and 0.12 at most. r²SCAN's average was 0.06. This set-up missed some compounds of Ti or later groups' metals by up to 0.8. Quantum ESPRESSO gives the crystal's orbitals and size corrections, and QMCPACK its energy. The free atoms are QMCPACK's on PySCF's orbitals, or PySCF's alone for H, Li, Be, Na and Mg. Our own scripts extrapolate the energies.", "caveats": ["In our tests, compounds of Nb, Mo, Rh, Pd, W and Pt were bound too weakly, by up to 1.5 eV for each such atom, so the cohesive energy of WCl₆ may be up to 0.21 eV per atom too low, beyond its error.", "Spin–orbit coupling, which is left out, lowers the free atoms by about 0.08 eV per atom, by measured or calculated levels, so the cohesive energy of WCl₆ is too high by up to about that much, here and in a functional alike.", "The error is that of the walks' statistics and of the extrapolation from two supercells to an endless crystal, with an allowance for the fixed nodes and the pseudopotentials. That allowance, 0.06 eV per atom, mostly cancels between two forms of one formula. But a run scatters by about 0.02, or about its statistical error where that is larger, and such scatter doesn't cancel."]}, "notes": ["QMCPACK calculated the energy by diffusion Monte Carlo, with the nodes of LDA's orbitals, for the structure that r²SCAN+rVV10 relaxed, and moved no atom.", "The error is that of the walks' statistics and of the extrapolation from two supercells to an endless crystal, with an allowance for the fixed nodes and the pseudopotentials. That allowance, 0.06 eV per atom, mostly cancels between two forms of one formula. But a run scatters by about 0.02, or about its statistical error where that is larger, and such scatter doesn't cancel. The statistical error is a chosen aim, which longer walks would lower."], "values": {"cohesive_energy_by_diffusion_Monte_Carlo_in_eV_per_atom": 3.13, "correction_by_diffusion_Monte_Carlo_to_the_cohesive_energy_in_eV_per_atom": null}, "structure": {"cell": {"a": 6.054, "c": 16.627}, "sites": [["W", "3a", 0, 0, 0], ["Cl", "18f", 0.0042, 0.3112, 0.0796]], "relaxed_in": "r²SCAN+rVV10", "starting_structure": "a measured one from the Crystallography Open Database"}, "notes_on_the_results": {"notes": ["Cohesive energy by diffusion Monte Carlo: 3.13 ± 0.09 eV per atom, from free atoms with the same pseudopotentials, without zero-point motion.", "r²SCAN+rVV10 itself gives 3.44 eV per atom. The difference, −0.31, doesn't count as a correction, since this set-up may have a larger error for such a compound.", "The walks were in supercells of 7 and 28 atoms at a time step of 0.025 Ha⁻¹, and in the smaller at 0.05 too. Their cohesive energies were first corrected in LDA, by −0.095 and −0.007 eV per atom for their k-points, and by −0.847 and −0.212 for their size, after Kwee, Zhang and Krakauer (2008). The extrapolation to an endless crystal then changes the larger's by +0.034, and that to no time step by −0.016. The walks' statistics alone give an error of 0.047. In our tests, compounds of Nb, Mo, Rh, Pd, W and Pt were bound too weakly, by up to 1.5 eV for each such atom, so the cohesive energy of WCl₆ may be up to 0.21 eV per atom too low, beyond its error. Spin–orbit coupling, which is left out, lowers the free atoms by about 0.08 eV per atom, by measured or calculated levels, so the cohesive energy of WCl₆ is too high by up to about that much, here and in a functional alike."], "on_the_method": {"uncertainty_of_the_calculation": {"cohesive energy": "0.09 eV per atom"}}}, "run_times": {"this_calculation": ["Quantum ESPRESSO, LDA ground states without and with the KZK finite-size correction (7 atoms, 4×4×4 k-mesh, 420 Ry cutoff): 7.9 min on 16 vCPUs (AMD EPYC)."]}}